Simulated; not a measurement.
{"formula": "Sr4Se3S", "space_group": "R-3m", "property": "point defect", "of": {"defect": "S on Se's site", "site": ["Se", "6c", 0, 0, 0.2486]}, "method": {"name": "r²SCAN+rVV10 supercell at one k-point, searched from several starting structures in PBEsol, corrected for its size, and set against HSE06's band edges", "program": "VASP 6.6.1, with our DFT code for the band edges and the permittivity, and pydefect 0.10.1 for the correction"}, "notes": ["An electron that might trap itself beside it wasn't sought. Only the nearest neighbours are listed, so longer bonds may be left out. HSE06 often makes so wide a gap too narrow, by a few tenths of an eV or, in the widest, by over 2 eV, so levels may lie further from one edge or both than is given, and one just inside the true gap may be missed. The edges' error also passes into the formation energies of charged states, and of those with a shallow or localised carrier.", "The remaining notes are on the crystal's structure and ground state.", "The gap in r²SCAN+rVV10 is typically 20 to 30% too narrow, by our tests."], "caution": "Some of these results are doubtful; see the notes after them.", "structure": {"cell": {"a": 4.373, "c": 42.869}, "sites": [["Sr", "6c", 0, 0, 0.127], ["Sr", "6c", 0, 0, 0.3757], ["Se", "3a", 0, 0, 0], ["Se", "6c", 0, 0, 0.2486], ["S", "3b", 0, 0, 0.5]], "relaxed_in": "r²SCAN+rVV10", "starting_structure": "a calculated one from the Materials Project"}, "values": {"host_band_gap_eV": 3.09, "stable_charges": [0], "transition_levels": [], "formation_energy_with_fermi_level_at_valence_band_top_eV": {"0": 0.06}, "formation_energy_with_fermi_level_in_mid_gap_eV": 0.06, "growth_for_these_energies": {"favours_the_defect": "most", "chemical_potentials_from_elements_at_0_K_eV": {"S": -4.98, "Se": -4.78}, "in_equilibrium_with": ["solid SrS from the Materials Project", "solid SrSe from the Materials Project"]}}, "ground_state": {"method": "r²SCAN+rVV10", "program": "our DFT code", "energy_above_hull_meV_per_atom": 4, "magnetic_order": "none"}, "notes_on_the_results": {"notes": ["Charges from +2 to −2 were calculated, in a supercell of 56 atoms whose images lie 11.6 Å apart. There, at one mean-value k-point, away from Γ, VASP relaxed 17 defect structures with PBEsol, and then, with r²SCAN+rVV10, the best at each charge that the defect held. A relaxation stops, often at its first step in the second functional, once it is predicted to gain under 4 meV more in the first or 8 meV in the second, and that gain is counted. One that runs out of steps may have up to 50 meV left. The size correction (after Kumagai and Oba) uses a static permittivity of 10.2. Of two sites it is on the one that is lowest at a charge of 0, by 0.00 eV in PBEsol. Its other charges were started only there, and on another site its levels may differ.", "Aligned by the mean electrostatic potential, HSE06's valence-band top lies 0.33 eV below r²SCAN+rVV10's, and its conduction-band bottom 0.19 eV above r²SCAN+rVV10's, whose gap is 2.57 eV with the supercell's settings. Unless it is said below, a deep level stays put while those edges move, so its depth changes by that edge's shift.", "The defect is neutral at every Fermi level, with no level in the gap.", "At a charge of 0, it has 6 Sr at 3.06 Å, where Se had 6 Sr at 3.11 Å.", "These energies put the crystal 4 meV per atom above its competing phases of other formulas, which is within the functional's error, so it is taken as level with them, which narrows the chemical potentials' range or fixes them.", "With the Fermi level at the valence-band top, the formation energy is 1.78 eV at a charge of +2. By these runs that charge is never stable, and in a larger cell the defect may not keep it."], "on_the_method": {"known_error": "This sort of defect wasn't checked systematically, but donors' levels deeper than 0.1 eV were 0.4 eV from measured ones on average, and anion vacancies' 0.6 eV; formation energies were 0.5 eV off for Schottky and Frenkel pairs, nearly all in halides, and a like calculation of neutral oxygen vacancies was 0.8 eV off."}}, "run_times": {"this_property": ["Our DFT code, r²SCAN single point, 2 runs (8 atoms): 5 s (49 k-points) and 12 s (196 k-points) on 4 vCPUs (AMD EPYC).", "Our DFT code, r²SCAN single point with band energies, 2 runs (8 atoms, 49 k-points): 9 s (bands at 9 k-points) and 11 s (bands at 41 k-points) on 4 vCPUs (AMD EPYC).", "Our DFT code, HSE06 single point with band energies (8 atoms, 49 k-points, bands at 1 k-point): 26 s on 16 vCPUs (AMD EPYC).", "Our DFT code, r²SCAN single point with band energies (8 atoms, 100 k-points, bands at 4 k-points): 16 s on 4 vCPUs (Intel Xeon).", "Our DFT code, r²SCAN DFPT Γ-point phonons, permittivity and Born charges with their ground state (8 atoms, 49 k-points, further k-points of its own for the field's response): 14 s on 16 vCPUs (AMD EPYC).", "pydefect, finite-size charge corrections, 18 runs: 2 to 3 s each on 4 vCPUs, summing to 47 s.", "Its runs, timed or not, include those on the perfect crystal, and any on an element, but not those behind its hull of competing phases."]}}